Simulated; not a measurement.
{"formula": "SrBiO3", "space_group": "P2_1/c", "property": "point defect", "of": {"defect": "S on O's site", "site": ["O", "4e", 0.1298, 0.2154, 0.4413]}, "method": {"name": "r²SCAN supercell at one k-point, searched from several starting structures in PBEsol, corrected for its size, and set against HSE06's band edges", "program": "VASP 6.6.1, with our DFT code for the band edges and the permittivity, and pydefect 0.10.1 for the correction", "known_error": "This sort of defect wasn't checked systematically, but donors' levels deeper than 0.1 eV were 0.4 eV from measured ones on average, and anion vacancies' 0.6 eV; formation energies were 0.5 eV off for Schottky and Frenkel pairs, nearly all in halides, and a like calculation of neutral oxygen vacancies was 0.8 eV off."}, "notes": ["The band edges are HSE06's, by our DFT code, 1.2 eV apart. Aligned by the mean electrostatic potential, HSE06's valence-band top lies 0.36 eV below r²SCAN's, and its conduction-band bottom 0.13 eV above r²SCAN's, whose gap is 0.70 eV with the supercell's settings. These values leave out spin–orbit coupling, which narrows the ground state's gap by 0.10 eV. Unless it is said below, a deep level stays put while those edges move, so its depth changes by that edge's shift.", "An electron that might trap itself beside it wasn't sought. Only the nearest neighbours are listed, so longer bonds may be left out.", "The remaining notes are on the crystal's structure and ground state.", "With spin–orbit coupling a gap in r²SCAN is usually too narrow, so it needn't be nearer the real one than the gap without."], "caution": "Some of these results are doubtful; see the notes after them.", "values": {"stable_charges": null, "transition_levels": null, "formation_energy_with_fermi_level_at_valence_band_top_eV": null, "formation_energy_with_fermi_level_in_mid_gap_eV": null}, "structure": {"cell": {"a": 5.947, "b": 6.128, "c": 10.363, "beta": 124.94}, "sites": [["Sr", "4e", 0.2366, 0.0502, 0.7507], ["Bi", "2a", 0, 0, 0], ["Bi", "2d", 0.5, 0, 0.5], ["O", "4e", 0.1298, 0.2154, 0.4413], ["O", "4e", 0.2345, 0.6932, 0.4476], ["O", "4e", 0.3419, 0.0417, 0.2376]], "relaxed_in": "r²SCAN", "starting_structure": "a measured one from the Crystallography Open Database"}, "ground_state": {"method": "r²SCAN", "program": "our DFT code", "energy_above_hull_meV_per_atom": 0, "magnetic_order": "none"}, "notes_on_the_results": {"notes": ["Charges from +2 to −2 were calculated, in a supercell of 80 atoms whose images lie 11.9 Å apart. There, at one mean-value k-point, away from Γ, VASP relaxed 16 defect structures with PBEsol, and then, with r²SCAN, the best at each charge that the defect held. A relaxation stops, often at its first step in the second functional, once it is predicted to gain under 4 meV more in the first or 8 meV in the second, and that gain is counted. One that runs out of steps may have up to 50 meV left. The size correction (after Kumagai and Oba) uses a static permittivity of 26 to 37 by axis. Of three sites it is on the one that is lowest at a charge of 0, by 0.05 and 0.06 eV in PBEsol. Its other charges were started only there, and on another site its levels may differ.", "The defect's levels aren't settled, since the search for a trapped hole found only one that is spread over many atoms, whose depth this method can't give.", "What follows is what came out all the same, and none of it is settled. As the Fermi level rises through the gap, the defect's charge goes from 0 to −2. (0/−2) isn't settled: at a charge of −1, its hole might trap itself in so polar a crystal, and no distortion that would trap it was calculated. Whatever that state's energy, the charges 0 and −2 cross 1.12 eV above the valence-band top and 0.07 eV below the conduction-band bottom. The charge of 0 may not be stable at all, since the state at a charge of −1 may lie lower.", "At a charge of 0, it has 2 Bi at 2.45 to 2.61 Å and 1 Sr at 2.76 Å, where O had 2 Bi at 2.13 to 2.33 Å and 1 Sr at 2.53 Å. At a charge of −2, it has 2 Bi at 2.45 to 2.61 Å and 1 Sr at 2.78 Å, where O had 2 Bi at 2.13 to 2.33 Å and 1 Sr at 2.53 Å.", "Formation energy, not settled: 8.10 eV with the Fermi level in mid-gap (8.10 eV at the valence-band top and 7.95 eV at the conduction-band bottom), with chemical potentials, counted from the elements at 0 K, of −5.99 eV for S and −0.78 eV for O, in equilibrium with solid SrBi₂O₄ from the Materials Project, solid Sr₂Bi₂O₅ from the Materials Project and solid SrSO₄ from the Materials Project. By these energies the crystal can't form from O₂ at 1000 K and 1 bar (−1.10 eV for O), so the growth that needs the least of that gas is taken, whether or not it is the best.", "Not every starting structure settled in the search for a distortion that traps a hole at a charge of 0, so a lower state at a charge of +1 may have been missed.", "These further numbers aren't settled. A state at a charge of +2 isn't counted, since a carrier is too loosely held for this method to be trusted on its energy. If it is counted, then by r²SCAN's own states, at +2, +1, 0 and −2, (+2/0) lies 0.04 eV above the valence-band top. A carrier in a wide orbital is counted from its band edge there, and moves with it from r²SCAN to HSE06. The energy of so spread a hole depends on the cell. At its one k-point, the perfect crystal's highest filled level lies 0.09 eV below the valence-band top. With a calculated band mass of 1.3 free-electron masses, a hydrogen-like model would bind the hole at a charge of −1 by roughly 0.077 eV.", "The remaining notes are on the crystal's structure and ground state.", "Learned potentials relaxed some other structures of this formula and put them higher, and DFT didn't calculate them, so one may still be lower.", "At its size, the gap in r²SCAN is typically 20 to 40% too narrow, by our tests, and can be under half the real one."]}, "run_times": {"this_property": ["Our DFT code, r²SCAN single point (20 atoms, 126 k-points): 7 s on 16 vCPUs (AMD EPYC).", "Our DFT code, HSE06 single point with band energies (20 atoms, 60 k-points, bands at 6 k-points): 3.0 min on 16 vCPUs (AMD EPYC).", "Our DFT code, r²SCAN single point with band energies (20 atoms, 75 k-points, bands at 4 k-points): 14 s on 4 vCPUs (AMD EPYC).", "Our DFT code, r²SCAN DFPT Γ-point phonons, permittivity and Born charges with their ground state (20 atoms, 72 k-points, further k-points of its own for the field's response): 92 s on 16 vCPUs (AMD EPYC).", "pydefect, finite-size charge corrections, 18 runs: 2 to 3 s each on 4 vCPUs (AMD EPYC), summing to 49 s.", "Its runs, timed or not, include those on the perfect crystal, and any on an element, but not those behind its hull of competing phases."]}}